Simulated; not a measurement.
{"material": "amorphous SiO₂/largely crystalline HfO₂ with an oxide layer of 75% Sm and 25% Zr", "family": "dipole layers between amorphous silica and largely crystalline hafnia", "design": {"dopant": "Zr", "codopant": "Sm", "share": 75}, "added_cations_1e14_per_cm2": {"Sm": 5.44, "Zr": 1.81}, "method": "Learned potentials made this structure. NEP89 quenched the two films, and PET-MAD relaxed them, and then, with every mass set to 25 u, melted the middle of the stack at 5000 K, held it at 3200 K for 4.5 ps, cooled it to 1400 K in 9 ps and then to 100 K, and relaxed it. r²SCAN in our DFT code at 500 eV (PAW, Γ point, dipole correction) then relaxed it for up to 12 steps, towards 0.12 eV/Å. Atoms tagged 0 stayed where the potentials put them, and those tagged 2 moved as one body. The undoped stacks' and crystalline oxides' values were calculated beforehand in our DFT code, with the same PAW files. A threshold shift is the vacuum step of a blank, which is the same stack with a layer of HfO₂, less this stack's. The learned potential is poor for open 4f shells, so it melted Y in place of Sm, and only the DFT relaxation tells the two apart. There Sm is trivalent, with its 4f electrons held in the core, so their levels are left out of the gap.", "check_against_measurements": "This method missed its check: for six elements, differences between mean shifts were 0.32 V off, where 0.25 was allowed and predicting no change gives 0.44. That supports a large change's direction, and not its size. The other quantities are unchecked. No measured shift was compared for Sm. No measured shift was compared for Zr.", "limits": "There is no silicon channel, gate metal or fixed charge, and the layer was put at the interface by hand. The potentials have no explicit long-range electrostatics. PET-MAD's energies favour large dipoles more than r²SCAN's do, so it probably exaggerates differences between layers. The slab's free faces can set its gap. The melt's height is fixed by an assumed volume for each oxide, which the added thickness mostly repeats.", "note": "This is one small glass. Its step scatters from glass to glass by 0.6 to 1.2 V, depending on the layer, so only the mean of many is a prediction. A state's shares are as our DFT code divides it among the atoms, and another division would give other shares.", "caution": "Some of these results are doubtful; see the notes after them.", "zero_of_the_shifts": "The blank only adds HfO₂ to HfO₂, which should shift nothing, yet its vacuum step lies 0.26 ± 0.05 V from that of the stack with no layer, for an unknown cause. So the zero of these shifts is unsure by about that much, and those from the blank were mostly more negative than the measured ones.", "threshold_shift_of_all_cells_V": {"mean": -0.406, "standard_error": 0.067, "cells": 128, "mean_from_the_stack_with_no_layer": -0.142}, "r2SCAN": {"vacuum_step_hafnia_less_silica_eV": -1.557, "slab_gap_eV": 4.288, "highest_filled_state_shares": {"O": 0.94, "Si": 0.0, "Hf": 0.03, "Sm": 0.01, "Zr": 0.01}, "lowest_empty_state_shares": {"O": 0.57, "Si": 0.02, "Hf": 0.2, "Sm": 0.17, "Zr": 0.04}, "threshold_shift_V": 0.53, "largest_force_left_eV_per_angstrom": 0.064, "dopants": {"Sm": {"effective_coordination_number": 5.38, "oxygen_bond_angstrom": 2.301, "share_of_its_oxygens_on_Si": 0.25, "share_of_its_oxygens_on_Hf": 0.62}, "Zr": {"effective_coordination_number": 4.97, "oxygen_bond_angstrom": 2.067, "share_of_its_oxygens_on_Si": 0.25, "share_of_its_oxygens_on_Hf": 0.38}}, "Si_O_Si_bridges": 44, "oxygens_on_one_Si": 8, "O_O_bonds": 0}, "structure_from_the_learned_potentials": {"cell_angstrom": [10.5, 10.5, 29.0], "elements": "O Si O Si O O O O O O Si O Si O O O O Si O Si O O O Si O O Si O O O O Si Si Si O O Si O Si O O O O O O O Si Si Si O Si O Si Si O Si O O O O Si O Si Si O O O O O O Si O O Hf O O O O O O O Hf O O Hf O O Hf Hf Hf Hf O O O O O Hf O O O O O Hf O Hf Hf Hf O Hf O Hf Hf O O O Hf O Hf Hf O O O O Hf O O O O O O Hf O O Hf O O Hf O O Hf Hf O O O O Sm O Sm Zr O O O Sm O Sm O Sm O O O O O Sm O Zr", "tags": "100011000101101101011011100110011111000111001110001001111000010000000100112112122211122211122211212112212121122112112112212212222112221121122211111111111111111111111", "positions_angstrom": [[0.971, 3.393, 9.976], [8.499, 0.38, 6.283], [6.005, 5.307, 7.875], [9.253, 5.872, 6.818], [4.623, 1.586, 14.928], [6.88, 3.63, 9.818], [2.183, 1.842, 8.064], [8.112, 10.235, 7.726], [0.698, 2.908, 6.144], [6.556, 0.714, 9.758], [9.8, 2.844, 6.991], [7.773, 5.427, 12.43], [1.007, 1.958, 9.191], [5.594, 0.103, 7.257], [2.645, 4.03, 11.822], [0.464, 2.312, 12.288], [1.512, 9.627, 7.732], [4.724, 8.233, 13.17], [10.091, 1.973, 8.327], [7.978, 7.666, 9.18], [4.294, 4.077, 9.574], [7.318, 10.379, 5.271], [4.695, 7.632, 14.688], [3.764, 4.86, 10.892], [6.748, 8.677, 8.808], [7.854, 5.862, 5.986], [1.434, 7.113, 5.969], [9.938, 10.08, 11.943], [2.971, 8.539, 9.65], [1.994, 0.681, 5.703], [9.397, 4.352, 7.357], [9.993, 8.508, 11.363], [0.736, 0.697, 11.972], [1.032, 3.71, 11.575], [9.453, 7.422, 12.452], [3.412, 7.868, 12.288], [5.011, 2.874, 6.068], [5.503, 6.865, 5.768], [4.252, 7.87, 5.776], [7.239, 6.604, 10.208], [1.023, 8.037, 11.177], [1.151, 0.801, 10.362], [9.069, 6.907, 8.082], [4.816, 9.271, 5.06], [9.091, 8.492, 10.052], [2.849, 6.132, 10.468], [6.559, 6.249, 11.643], [2.5, 8.381, 8.124], [2.096, 2.129, 6.459], [8.59, 2.023, 6.261], [2.568, 7.651, 10.936], [5.71, 4.23, 5.487], [5.738, 3.947, 8.752], [9.339, 5.819, 12.827], [6.765, 0.213, 14.512], [5.423, 0.748, 13.743], [10.47, 4.89, 12.022], [1.685, 7.072, 7.588], [0.053, 6.23, 5.85], [9.991, 10.393, 5.977], [1.025, 9.971, 6.202], [6.095, 7.614, 12.459], [6.66, 10.376, 8.439], [6.28, 5.552, 6.274], [3.852, 8.416, 7.243], [5.303, 1.534, 5.186], [3.381, 3.003, 6.034], [5.571, 2.79, 7.613], [1.128, 8.597, 5.374], [1.522, 0.026, 13.206], [5.718, 0.02, 5.634], [2.946, 6.941, 5.283], [1.371, 2.745, 19.937], [8.258, 9.578, 18.61], [6.454, 9.307, 22.12], [6.429, 5.456, 18.262], [3.359, 5.64, 18.099], [6.452, 4.06, 22.122], [8.247, 7.979, 19.985], [8.205, 3.734, 23.932], [8.204, 8.986, 23.933], [4.702, 5.174, 22.415], [4.747, 7.922, 19.82], [1.21, 0.206, 20.249], [1.188, 9.537, 18.533], [9.953, 9.308, 22.117], [1.211, 1.292, 23.88], [8.203, 10.423, 22.407], [10.062, 1.809, 19.909], [3.016, 1.638, 19.849], [8.145, 4.094, 18.336], [9.956, 1.334, 21.926], [4.705, 1.292, 23.879], [2.95, 4.061, 22.122], [4.733, 9.858, 13.206], [5.814, 1.745, 12.551], [4.704, 10.422, 22.408], [4.66, 0.2, 20.279], [1.201, 3.732, 23.94], [8.156, 2.782, 19.944], [1.154, 2.573, 16.345], [6.453, 6.584, 21.93], [2.953, 7.838, 23.512], [8.268, 5.435, 20.182], [2.952, 2.585, 23.507], [4.769, 4.237, 18.715], [9.954, 2.588, 23.508], [1.2, 7.934, 15.268], [9.913, 1.636, 16.546], [1.199, 8.985, 23.934], [1.203, 5.173, 22.414], [9.941, 6.796, 19.676], [2.885, 8.268, 18.029], [2.956, 1.338, 21.92], [8.234, 0.248, 20.289], [2.928, 6.849, 19.754], [4.699, 3.732, 23.936], [6.542, 6.857, 19.736], [4.756, 9.512, 18.493], [9.956, 4.057, 22.121], [8.196, 1.295, 23.877], [1.207, 8.021, 19.93], [1.209, 6.545, 23.884], [1.202, 10.424, 22.407], [9.076, 8.34, 15.216], [2.958, 6.588, 21.928], [2.952, 9.312, 22.125], [9.953, 6.584, 21.93], [8.205, 6.544, 23.885], [1.192, 5.524, 20.007], [6.437, 1.683, 19.928], [6.451, 1.335, 21.921], [4.704, 8.982, 23.933], [6.454, 7.836, 23.512], [1.351, 5.675, 16.386], [6.278, 2.946, 18.17], [9.954, 7.84, 23.509], [4.692, 5.463, 20.318], [4.937, 9.912, 16.545], [6.451, 2.587, 23.505], [8.205, 5.174, 22.412], [4.703, 6.541, 23.889], [6.618, 8.301, 18.023], [4.701, 2.801, 20.198], [9.99, 8.342, 18.091], [7.252, 2.067, 11.122], [6.402, 0.34, 18.49], [2.983, 7.099, 16.16], [10.151, 6.71, 15.999], [8.09, 10.366, 16.739], [9.46, 5.759, 17.835], [9.984, 3.151, 18.335], [6.84, 8.848, 15.652], [5.166, 5.355, 11.627], [1.417, 4.156, 17.981], [8.257, 2.847, 16.555], [2.881, 1.238, 16.274], [1.085, 10.326, 16.388], [3.358, 2.873, 17.974], [9.729, 0.883, 14.751], [2.964, 0.283, 18.308], [9.563, 5.645, 14.41], [6.528, 1.415, 16.443], [10.016, 0.496, 18.358], [0.169, 9.664, 14.648]]}, "structure_after_r2SCAN": {"cell_angstrom": [10.5, 10.5, 29.0], "elements": "O Si O Si O O O O O O Si O Si O O O O Si O Si O O O Si O O Si O O O O Si Si Si O O Si O Si O O O O O O O Si Si Si O Si O Si Si O Si O O O O Si O Si Si O O O O O O Si O O Hf O O O O O O O Hf O O Hf O O Hf Hf Hf Hf O O O O O Hf O O O O O Hf O Hf Hf Hf O Hf O Hf Hf O O O Hf O Hf Hf O O O O Hf O O O O O O Hf O O Hf O O Hf O O Hf Hf O O O O Sm O Sm Zr O O O Sm O Sm O Sm O O O O O Sm O Zr", "tags": "100011000101101101011011100110011111000111001110001001111000010000000100112112122211122211122211212112212121122112112112212212222112221121122211111111111111111111111", "positions_angstrom": [[1.003, 3.426, 9.929], [8.499, 0.38, 6.283], [6.005, 5.307, 7.875], [9.253, 5.872, 6.818], [4.926, 1.76, 14.551], [6.958, 3.701, 9.74], [2.183, 1.842, 8.064], [8.112, 10.235, 7.726], [0.698, 2.908, 6.144], [6.623, 0.764, 9.719], [9.8, 2.844, 6.991], [7.807, 5.431, 12.408], [1.017, 1.983, 9.165], [5.594, 0.103, 7.257], [2.684, 4.044, 11.809], [0.496, 2.34, 12.198], [1.512, 9.627, 7.732], [4.949, 8.425, 12.909], [10.091, 1.973, 8.327], [8.032, 7.698, 9.167], [4.312, 4.078, 9.581], [7.318, 10.379, 5.271], [5.046, 7.915, 14.452], [3.819, 4.878, 10.894], [6.769, 8.688, 8.843], [7.854, 5.862, 5.986], [1.434, 7.113, 5.969], [10.087, 10.056, 11.991], [2.999, 8.561, 9.633], [1.994, 0.681, 5.703], [9.397, 4.352, 7.357], [10.064, 8.51, 11.329], [0.834, 0.739, 11.91], [1.076, 3.742, 11.528], [9.46, 7.408, 12.344], [3.545, 7.975, 12.23], [5.011, 2.874, 6.068], [5.503, 6.865, 5.768], [4.252, 7.87, 5.776], [7.364, 6.555, 10.135], [1.096, 8.029, 11.204], [1.139, 0.806, 10.295], [9.069, 6.907, 8.082], [4.816, 9.271, 5.06], [9.16, 8.559, 10.016], [2.902, 6.156, 10.492], [6.642, 6.245, 11.547], [2.5, 8.381, 8.124], [2.096, 2.129, 6.459], [8.59, 2.023, 6.261], [2.642, 7.684, 10.93], [5.71, 4.23, 5.487], [5.738, 3.947, 8.752], [9.374, 5.829, 12.766], [7.028, 0.318, 14.17], [5.713, 0.901, 13.391], [10.492, 4.896, 11.959], [1.685, 7.072, 7.588], [0.053, 6.23, 5.85], [9.991, 10.393, 5.977], [1.025, 9.971, 6.202], [6.244, 7.707, 12.195], [6.66, 10.376, 8.439], [6.28, 5.552, 6.274], [3.852, 8.416, 7.243], [5.303, 1.534, 5.186], [3.381, 3.003, 6.034], [5.571, 2.79, 7.613], [1.128, 8.597, 5.374], [1.77, 0.145, 13.061], [5.718, 0.02, 5.634], [2.946, 6.941, 5.283], [1.707, 2.997, 19.685], [8.589, 9.837, 18.35], [6.809, 9.606, 21.861], [6.775, 5.72, 17.994], [3.687, 5.903, 17.851], [6.807, 4.359, 21.862], [8.581, 8.25, 19.728], [8.56, 4.033, 23.673], [8.559, 9.284, 23.674], [5.057, 5.473, 22.156], [5.079, 8.199, 19.586], [1.544, 0.479, 20.0], [1.506, 9.788, 18.294], [10.308, 9.607, 21.858], [1.566, 1.591, 23.621], [8.558, 10.722, 22.148], [10.395, 2.047, 19.658], [3.354, 1.911, 19.582], [8.484, 4.323, 18.093], [10.311, 1.632, 21.666], [5.06, 1.591, 23.62], [3.305, 4.36, 21.863], [4.972, 10.044, 12.82], [6.143, 1.946, 12.272], [5.06, 10.721, 22.148], [5.009, 0.486, 20.015], [1.556, 4.031, 23.681], [8.489, 3.051, 19.714], [1.427, 2.78, 16.053], [6.808, 6.883, 21.671], [3.308, 8.137, 23.252], [8.607, 5.711, 19.924], [3.308, 2.884, 23.248], [5.109, 4.497, 18.464], [10.309, 2.886, 23.249], [1.456, 8.149, 15.036], [10.2, 1.85, 16.294], [1.554, 9.284, 23.675], [1.558, 5.471, 22.155], [10.283, 7.062, 19.443], [3.203, 8.519, 17.809], [3.311, 1.637, 21.66], [8.568, 0.52, 20.029], [3.259, 7.121, 19.509], [5.054, 4.031, 23.676], [6.876, 7.12, 19.475], [5.074, 9.777, 18.267], [10.311, 4.356, 21.862], [8.551, 1.594, 23.618], [1.537, 8.294, 19.702], [1.564, 6.843, 23.624], [1.557, 10.723, 22.147], [9.357, 8.478, 14.992], [3.313, 6.887, 21.668], [3.307, 9.611, 21.866], [10.308, 6.883, 21.671], [8.56, 6.843, 23.626], [1.542, 5.802, 19.796], [6.774, 1.947, 19.662], [6.806, 1.633, 21.662], [5.06, 9.28, 23.674], [6.809, 8.135, 23.253], [1.661, 5.844, 15.99], [6.628, 3.213, 17.937], [10.309, 8.139, 23.25], [5.054, 5.742, 20.052], [5.198, 10.166, 16.31], [6.806, 2.886, 23.246], [8.56, 5.473, 22.153], [5.058, 6.84, 23.63], [6.927, 8.546, 17.792], [5.038, 3.082, 19.948], [10.322, 8.561, 17.844], [7.727, 2.128, 10.913], [6.741, 0.587, 18.224], [3.324, 7.319, 15.887], [10.451, 6.879, 15.777], [8.439, 10.6, 16.462], [9.866, 5.96, 17.62], [10.283, 3.333, 18.076], [7.11, 8.952, 15.391], [5.221, 5.398, 11.6], [1.729, 4.4, 17.703], [8.587, 3.113, 16.286], [3.18, 1.408, 15.934], [1.322, 10.518, 16.187], [3.733, 3.108, 17.694], [10.005, 1.096, 14.502], [3.273, 0.523, 18.071], [9.651, 5.721, 14.343], [6.817, 1.664, 16.109], [10.323, 0.711, 18.131], [0.372, 9.828, 14.477]]}, "notes_on_the_results": {"known_limit": "Where our DFT code holds a lanthanide's 4f shell in the core, it uses pslibrary's PAW files with an added f projector. That projector was set by agreement with VASP, so a repeat in VASP isn't wholly independent. "}, "run_times": ["melt and quench of 2 cells with the learned potential PET-MAD, 64 runs (165 atoms): 2,221 to 6,675 s each on 4 vCPUs (AMD EPYC, Intel Xeon).", "r²SCAN relaxation in our DFT code, 128 runs (165 atoms): 161 to 1,222 s each on 16 vCPUs (AMD EPYC, Intel Xeon).", "HSE06 single point in our DFT code, 4 runs (165 atoms): 526 to 1,057 s each on 16 vCPUs (AMD EPYC, Intel Xeon)."]}